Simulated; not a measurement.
{"what": "The least recoil energy that knocks Si off a surface, as in sputtering and in the ion step of plasma atomic layer etching", "surface": "a rearranged form of α-cristobalite SiO₂(101) with NH₂", "kick": "It's given to the Si atom, along the outward normal.", "series": "Other records change the material, its ending, the modifier, its coverage, the kicked atoms or the angle.", "method": "Born–Oppenheimer molecular dynamics in plane-wave PAW DFT, with r²SCAN in VASP, a cutoff of 400 eV and no dipole correction. It has Γ alone, Gaussian smearing of 0.08 eV, whose free energy it follows, and the PAW files H, N, O and Si.", "search": "The kicked atoms are given one common velocity, and the rest start still, at 0 K. Velocity Verlet moves them on VASP's forces, with no thermostat and a time step that keeps each move under about 0.1 Å. As bonds stretch, the electrons are solved again from spin-polarised starts, and a lower state is taken. A trial near the threshold then goes back to about where that state became the lower. The energy that it still gains is added to the outward motion of the kicked atoms and their ligands. A trial ends once the leading atom has turned back, or has come clear, with whatever it carries, by 2.5 Å more than the covalent radii's sum and at least 4 Å, or by 0.8 Å less once it's over the whole slab and pulled by under 0.2 eV/Å. One that does neither in 1.6 ps or 700 steps, or that nears the slab's next image, counts as not leaving. One that is clear counts as leaving if it has energy to spare. That is its kinetic energy along the normal, less the binding that remains and the numerical drift of the total energy, of which a hot molecule, or one with atoms that weren't kicked, is charged only its rise's share. The binding comes from the slab and the fragment calculated apart, each neutral and as it stands. Kicks are tried until one that takes it off and one that doesn't lie within 6%. That assumes that a stronger kick never does less, which can fail where the atom runs into others or can take them with it. Where that seemed likely, a weaker kick was tried too.", "limits": "This is one site and one direction, and counts only the first flight. What leaves is taken to be neutral, and the electrons stay in their lowest state that was found. Their total spin is free to change, which a real flight may be too quick for, and would then cost more. There are no vibrations, which would spread the threshold, and no spin–orbit coupling, which would lower it for a heavy open-shell atom. It isn't the ion energy at which sputtering begins, since an ion passes on only part of its energy, and that has to be turned outwards.", "check_against_measurements": "Three thresholds in r²SCAN were checked against electron-beam damage. A threshold's largest part is the energy to free an atom, which was checked by 24 elements' cohesive energies, without zero-point or spin–orbit terms. In r²SCAN those are a mean of 0.36 eV (6%) off, and the differences between elements 0.51 eV (25%), of which 94% have the right sign. The three thresholds meet the marks that were set beforehand, and those differences miss theirs, of 20%. Neither check has a surface of this sort, so it's unchecked.", "slab": "H₂₄N₈O₅₆Si₃₂, over 163 Å². The slab was cut from the bulk crystal, with two sheets of tetrahedra. Its lowest layers are held at the bulk's places, and their cut bonds are capped with H. Its top was annealed with the learned potential PET-MAD-S 1.6, and r²SCAN+rVV10 then chose among several forms. Its top sheet keeps the crystal's tilts. In r²SCAN+rVV10 another pattern of tilts is lower, by 9 meV for each NH₂. All that, and any count in its name, describes the surface as it was first made. A further search with nothing added, on learned potentials and then in DFT, found a rearranged form, which is the start here. Its energy against the first, in eV a cell, is -0.12 in r²SCAN+rVV10, +0.04 in RPBE and -0.10 in rev-vdW-DF2. Back bonds broken: none. New ones: none. A real surface needn't have this form. Its lattice is r²SCAN+rVV10's, from our DFT code. Its free atoms were relaxed in r²SCAN in VASP, to a largest force of 0.04 eV/Å.", "threshold_in_r²SCAN": {"eV": 30.8, "between_eV": [29.96, 31.61], "found": "as the middle of those two kicks, to within 2.7%", "the_Si_leaves_just_above_it_as": "Si", "ratio_to_the_frozen_removal_energy": 1.45}, "the_kicked_atoms": {"about": "In r²SCAN, before the kick. Bonds are judged by distance, up to 1.25 times the covalent radii's sum, but none is counted between a compound's cations, and only one for an H on a non-metal. Bader's charges scatter by about 0.1 e between like atoms.", "kicked_mass_Da": 28.1, "depth_of_the_Si_under_the_highest_atom_Å": 3.28, "bonds_to_the_rest_Å": {"Si–O": [1.61, 1.61, 1.62, 1.62]}, "in_the_way": "Going straight, a kicked Si would pass 1.28 Å from O 48. They're 1.62 Å apart at rest, and their covalent radii sum to 1.77. So it probably has to squeeze past, and the threshold may not be a measure of its bonds alone.", "Bader_charges_e": {"the_kicked_Si": 3.23, "mean_of_the_atoms_that_hold_it": {"O": -1.62}}, "the_slab's_gap_on_these_k_points_eV": 5.65}, "frozen_removal_energy": {"about": "The energy to take the kicked atoms far away with every atom frozen, theirs and the slab's, as single points on the r²SCAN structure. The slab and the free atoms are each neutral, and each the lowest that a few starting spins led to. The other methods start from r²SCAN's electronic states, and only rVV10 has long-range dispersion. Nothing relaxes, so it's more than a desorption energy.", "eV": {"r²SCAN": 21.18, "r²SCAN+rVV10": 21.33, "PBEsol": 21.49, "RPBE": 19.57, "HSE06": 21.2}, "the_methods": "agree that it costs energy", "spread_eV": 1.92, "spread_%_of_r²SCAN's": 9.1, "moments_in_r²SCAN_μB": {"free Si": 2, "the slab that is left": 4.0}}, "trials_in_r²SCAN": [{"kick_eV": 29.96, "outcome": "the Si turned back", "after_fs": 226, "steps_calculated": 174, "highest_rise_Å": 5.29, "gained_by_changes_of_spin_state_eV": 0.03, "drift_of_the_total_energy_%_of_the_kick": -0.2}, {"kick_eV": 31.61, "outcome": "Si leaves", "after_fs": 78, "steps_calculated": 73, "highest_rise_Å": 5.79, "kinetic_energy_along_the_normal_eV": 2.82, "binding_that_remains_eV": 0.24, "spare_eV": 2.41, "gained_by_changes_of_spin_state_eV": 0.03, "drift_of_the_total_energy_%_of_the_kick": 0.5}, {"kick_eV": 37.45, "outcome": "Si leaves", "after_fs": 56, "steps_calculated": 70, "highest_rise_Å": 5.92, "kinetic_energy_along_the_normal_eV": 10.05, "binding_that_remains_eV": 0.32, "spare_eV": 9.6, "gained_by_changes_of_spin_state_eV": 0.03, "drift_of_the_total_energy_%_of_the_kick": 0.4}], "the_slowest_flight_that_left": {"about": "In r²SCAN, after the kick of 31.61 eV. The rise, the kinetic energy and the pull are along the normal, for the centre of mass of the kicked atoms with any ligands that hung on them, less any that have broken away. Their moment is that within the PAW spheres, which hold only part of it.", "columns": ["fs", "rise_Å", "kinetic_energy_eV", "the_cell's_potential_energy_eV", "pull_back_eV_per_Å", "moment_μB"], "rows": [[3.74, 0.54, 27.26, 4.15, 12.38, 0.0], [7.86, 1.07, 22.25, 7.06, 4.16, 0.17], [11.48, 1.51, 20.14, 8.87, 7.04, 0.27], [16.14, 2.03, 16.04, 12.46, 7.16, 0.03], [21.38, 2.54, 12.4, 15.39, 7.21, 0.0], [27.4, 3.05, 8.9, 18.4, 6.09, 0.07], [34.42, 3.56, 6.47, 20.47, 3.75, 0.22], [42.39, 4.06, 4.95, 21.88, 2.52, 0.31], [51.16, 4.54, 3.87, 22.44, 1.9, 0.37], [61.66, 5.05, 3.17, 23.09, 0.92, 0.48], [72.16, 5.52, 2.89, 23.54, 0.33, 0.53]], "hardest_pull_eV_per_Å": 12.38, "at_a_rise_of_Å": 0.54, "as_Si_comes_clear": {"angle_from_the_normal_deg": 33, "kinetic_energy_of_its_sideways_motion_eV": 1.2, "kinetic_energy_of_the_slab_eV": 4.37, "largest_move_of_an_atom_of_the_slab_Å": 1.83}}, "least_energy_of_a_particle_that_could_give_the_kick": {"about": "By the kinematics of one elastic head-on collision, from the r²SCAN threshold. They hold only for one direct hit from behind the atom, as by an electron that has crossed a thin foil, and aren't thresholds for a plasma's ions.", "an_ion_eV": {"He": 70.5, "Ne": 31.6, "Ar": 31.8, "Kr": 40.9, "Xe": 53.0}, "an_electron_keV": 304.0}, "tests_of_the_method": {"The frozen removal energy in r²SCAN on a shifted 2×2 mesh": {"eV": 21.18, "difference_eV": 0.0, "difference_%": 0.0}}, "structure": {"about": "In Å, with atoms counted from 0.", "cell": [[12.857, 0.0, 0.0], [-2.052, 12.692, 0.0], [0.0, 0.0, 23.1]], "symbols": ["O", "O", "O", "O", "Si", "Si", "Si", "Si", "O", "O", "O", "O", "Si", "Si", "Si", "Si", "O", "O", "O", "O", "O", "O", "O", "O", "Si", "Si", "Si", "Si", "O", "O", "O", "O", "H", "H", "H", "H", "H", "H", "H", "H", "Si", "O", "O", "O", "Si", "Si", "Si", "Si", "O", "O", "O", "N", "H", "H", "N", "H", "O", "O", "O", "H", "Si", "O", "O", "O", "Si", "Si", "Si", "Si", "O", "O", "O", "N", "H", "H", "N", "H", "O", "O", "O", "H", "Si", "O", "O", "O", "Si", "Si", "Si", "Si", "O", "O", "O", "N", "H", "H", "N", "H", "O", "O", "O", "H", "Si", "O", "O", "O", "Si", "Si", "Si", "Si", "O", "O", "O", "N", "H", "H", "N", "H", "O", "O", "O", "H"], "positions": [[7.535, 10.621, 3.332], [5.86, 1.102, 3.332], [11.262, 7.448, 3.332], [2.133, 4.275, 3.332], [8.264, 12.061, 3.355], [6.589, 2.542, 3.355], [-0.866, 8.888, 3.355], [2.862, 5.715, 3.355], [9.266, 0.518, 3.774], [5.539, 3.691, 3.774], [10.942, 10.037, 3.774], [1.812, 6.864, 3.774], [3.929, 9.813, 3.843], [2.254, 0.294, 3.843], [7.656, 6.64, 3.843], [11.383, 3.467, 3.843], [5.402, 9.162, 3.898], [1.675, 12.335, 3.898], [9.129, 5.989, 3.898], [0.0, 2.816, 3.898], [4.058, 11.358, 4.29], [2.383, 1.84, 4.29], [7.785, 8.186, 4.29], [11.512, 5.013, 4.29], [6.907, 9.536, 4.345], [5.232, 0.017, 4.345], [10.634, 6.363, 4.345], [1.505, 3.19, 4.345], [9.48, 12.096, 4.414], [7.806, 2.577, 4.414], [0.351, 8.923, 4.414], [4.078, 5.75, 4.414], [8.755, 12.333, 2.0], [7.08, 2.814, 2.0], [-0.375, 9.16, 2.0], [3.353, 5.987, 2.0], [3.405, 9.703, 2.474], [1.73, 0.184, 2.474], [7.132, 6.53, 2.474], [10.859, 3.357, 2.474], [9.103, 1.718, 4.858], [2.952, 9.019, 4.857], [6.922, 10.153, 5.835], [8.92, 1.157, 6.363], [6.294, 9.939, 7.303], [8.974, 1.706, 7.891], [4.527, 7.803, 8.417], [5.044, 12.241, 8.818], [8.347, 0.585, 8.876], [5.488, 8.533, 7.331], [5.269, 11.135, 7.655], [4.772, 11.427, 10.284], [5.005, 10.434, 10.317], [4.952, 11.88, 11.17], [5.168, 8.143, 9.962], [4.669, 7.79, 10.771], [4.395, 6.243, 8.0], [3.742, 13.122, 8.409], [3.02, 8.39, 8.376], [6.175, 8.046, 10.101], [7.428, -7.8, 4.858], [1.277, -0.5, 4.857], [5.247, 0.634, 5.835], [7.245, -8.361, 6.363], [4.619, 0.42, 7.303], [7.299, -7.813, 7.891], [2.852, -1.716, 8.417], [3.37, 2.722, 8.818], [6.672, -8.934, 8.876], [3.814, -0.986, 7.331], [3.595, 1.616, 7.655], [3.099, 1.908, 10.284], [3.33, 0.915, 10.316], [3.283, 2.36, 11.17], [3.493, -1.375, 9.962], [2.994, -1.728, 10.771], [2.72, -3.276, 8.0], [2.067, 3.603, 8.409], [1.346, -1.129, 8.376], [4.5, -1.472, 10.101], [-0.027, -1.455, 4.858], [-6.178, 5.846, 4.857], [-2.208, 6.98, 5.835], [-0.209, -2.015, 6.363], [-2.836, 6.766, 7.303], [-0.156, -1.467, 7.891], [-4.602, 4.631, 8.417], [-4.085, 9.068, 8.818], [-0.782, -2.588, 8.876], [-3.641, 5.361, 7.331], [-3.86, 7.962, 7.656], [-4.358, 8.255, 10.284], [-4.124, 7.262, 10.318], [-4.179, 8.707, 11.17], [-3.962, 4.97, 9.962], [-4.461, 4.617, 10.771], [-4.734, 3.07, 7.999], [-5.387, 9.95, 8.408], [-6.109, 5.217, 8.376], [-2.955, 4.873, 10.101], [3.701, -4.627, 4.858], [-2.451, 2.673, 4.858], [1.52, 3.807, 5.836], [3.518, -5.188, 6.363], [0.892, 3.593, 7.303], [3.571, -4.64, 7.891], [-0.875, 1.458, 8.417], [-0.358, 5.895, 8.818], [2.945, -5.761, 8.876], [0.086, 2.187, 7.331], [-0.132, 4.789, 7.656], [-0.631, 5.082, 10.284], [-0.397, 4.089, 10.318], [-0.453, 5.535, 11.171], [-0.234, 1.798, 9.962], [-0.734, 1.445, 10.771], [-1.007, -0.103, 8.0], [-1.66, 6.777, 8.408], [-2.382, 2.044, 8.376], [0.773, 1.701, 10.101]], "held_atoms": [0, 1, 2, 3, 4, 5, 6, 7, 8, 9, 10, 11, 12, 13, 14, 15, 16, 17, 18, 19, 20, 21, 22, 23, 24, 25, 26, 27, 28, 29, 30, 31, 32, 33, 34, 35, 36, 37, 38, 39], "kicked_atoms": [45], "direction_of_the_kick": [0, 0, 1], "moves_of_over_0.2_Å_by_the_end_of_the_trial_at_31.61_eV": {"O 43": [-0.08, -0.25, -0.13], "Si 45": [0.56, 1.88, 5.79], "Si 47": [-0.08, -0.08, 0.33], "O 48": [-0.39, -0.73, 1.63], "O 50": [0.26, 0.08, 0.29], "N 51": [-0.56, -0.47, -0.09], "H 52": [-0.31, -0.4, -0.07], "H 53": [-0.92, -0.63, -0.02], "O 82": [-0.15, -0.18, 0.06], "Si 84": [-0.11, -0.23, 0.08], "Si 86": [0.09, -0.23, 0.53], "O 89": [0.07, -0.33, 0.39], "H 92": [0.74, 0.8, 0.43], "H 93": [-0.54, 0.27, -0.2], "N 94": [0.06, 0.0, 0.46], "H 95": [-0.03, 0.75, 0.37], "O 96": [0.1, -0.25, 1.12], "O 98": [0.14, -0.36, 0.01], "H 99": [0.0, -0.2, 0.54], "O 102": [-0.14, -0.19, 0.06], "Si 106": [-0.1, -0.03, 0.5], "O 109": [-0.55, 0.23, 0.37], "H 112": [-0.29, 0.05, 0.05], "H 113": [0.4, -0.03, -0.07], "N 114": [0.57, -0.26, 0.16], "H 115": [0.96, -0.41, 0.22], "O 116": [-0.16, 0.1, 0.16], "O 118": [0.46, -0.07, 1.63], "H 119": [0.13, 0.67, 0.17]}}, "run_times": ["r²SCAN relaxation in VASP (120 atoms): 414 s on 32 vCPUs (AMD EPYC).", "single point in VASP (r²SCAN), 6 runs (119 to 120 atoms): 85 to 1,421 s each on 32 vCPUs (AMD EPYC).", "single points of a free atom or molecule in VASP, in several spin states (r²SCAN) (1 atoms): 33 s on 16 vCPUs (AMD EPYC).", "a leg of a r²SCAN trajectory in VASP, 19 runs (120 atoms): 1,430 to 7,136 s each on 32 vCPUs (AMD EPYC, Intel Xeon).", "single points in VASP (r²SCAN, r²SCAN+rVV10, PBEsol, RPBE), 2 runs (119 to 120 atoms): 103 to 326 s each on 32 vCPUs (AMD EPYC, Intel Xeon).", "single points of a free atom or molecule in VASP, in several spin states (r²SCAN, r²SCAN+rVV10, PBEsol, RPBE) (1 atoms): 51 s on 16 vCPUs (AMD EPYC).", "r²SCAN single point in VASP, with Bader's charges by critic2 (120 atoms): 295 s on 32 vCPUs (Intel Xeon).", "single points in VASP (r²SCAN, HSE06), 2 runs (119 to 120 atoms): 452 to 856 s each on 32 vCPUs (AMD EPYC, Intel Xeon).", "single points of a free atom or molecule in VASP, in several spin states (r²SCAN, HSE06) (1 atoms): 46 s on 16 vCPUs (AMD EPYC)."]}